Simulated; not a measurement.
{"material": "ZrVSi on c-BN(001)", "family": "contacts to nitride semiconductors", "design": {"semiconductor": "c-BN", "face": "(001)", "contact": "ZrVSi"}, "name": "ZrVSi on c-BN(001)", "semiconductor": "c-BN", "semiconductor_face": "(001)", "contact": "ZrVSi", "contact_structure": "relaxed from COD 9008332", "contact_space_group": "P4/nmm", "spin": "none, so any magnetic order is left out", "terminating_element": null, "segregated_element": null, "method": "Periodic cells of alternating semiconductor and contact, each with two interfaces and its own orientation of the contact, which takes the strain. The learned potential PET-MAD chose each cell's endings and arrangement. Our DFT code then relaxed all but the semiconductor's middle in r²SCAN (PAW, 480 eV). A barrier joins r²SCAN's Fermi level to the bulk's HSE06 band edges through the electrostatic potential in that middle, with spin–orbit coupling in the valence edge. It and the interface energy are means of the cell's two interfaces. The interface energy is against the bulk semiconductor and the strained contact, whose strain energy is the learned potential's, at the chemical potentials given, which are in the middle of any range that is left free, and against the pure element for any added atoms. That with no reservoir has each cell at the potentials that favour it least, of those that the two crystals allow. A relaxation has settled once its forces are under 0.12 eV/Å and the next step promises under 0.03 eV, or once they are under 0.35 eV/Å and two steps have gained under 0.03 eV.", "check_against_measurements": {"summary": "This method failed its comparison with measurements on such contacts. Against published electron barriers of 13 contacts on GaN and AlN, it was 1.16 eV off (root mean square), though studies of n-type and p-type layers differ by more than that among themselves. Within one study, the difference between two contacts was 1.00 eV off, which is worse than the 0.42 eV of predicting none. AlGaN₂, BN, most compounds and interface energies are unchecked. That comparison came before the search was made to favour stoichiometric faces, and a rerun of most of its cases was still worse than predicting none. The calculated gaps of GaN and AlN are 3.15 and 5.61 eV, against a measured 3.43 (Liu et al., MRS Proceedings) and 6.02 (Physical Review B 82, 075208, 2010). So these values are this method's, and aren't known to be a real contact's.", "properties": {}}, "notes": ["with one cell, the barrier is that of the arrangement found, and another search could give a different one", "every interface is clean and at 0 K; the search lets the outer 3 to 4 Å of each crystal mix, which for a reactive metal can take up most or all of the contact, as that may be only 11 Å thick", "the search is short and can miss the lowest arrangement, and the barriers have no image lowering or band bending", "the k-mesh is shifted to leave out the zone's centre, so states at a band's very edge aren't sampled; a negative barrier means that the Fermi level lies in the band, and its size is rough", "VASP supplied the band edges' small steps from the k-mesh to the true extrema, and the spin–orbit shift", "in choosing the cells, any more or less N than a stoichiometric face has was priced at whichever end of the semiconductor's range of chemical potentials favours it least"], "electron_barrier_eV": 3.15, "hole_barrier_eV": 2.63, "hse06_band_gap_eV": 5.78, "interface_energy_J_per_m2": 3.21, "interface_energy_with_no_reservoir_J_per_m2": 5.77, "values_are": "means over the cells", "cells_without_a_result": 0, "barrier_standard_error_eV": 0.27, "barrier_standard_error_is": "from the 0.27 eV by which such a contact's cells usually scatter", "chemical_potentials_against_the_elements_eV": {"B": -1.32, "N": -1.32, "Zr": -0.81, "V": -0.81, "Si": -0.81}, "cells": [{"contact_face": "(001)", "contact_strains_percent": [-1.8, -1.8], "area_angstrom2": 26.1, "formula": "B36N38Si9V8Zr12", "electron_barrier_eV": 3.15, "hole_barrier_eV": 2.63, "interface_energy_J_per_m2": 3.21, "rough_electron_barriers_at_the_semiconductors_upper_and_lower_faces_from_the_field_in_its_middle_eV": [3.41, 2.89], "k_mesh": [6, 6, 1], "largest_force_eV_per_angstrom": 0.236, "relaxation_settled": true, "thickest_mixed_layer_angstrom": 0.7, "contact_atoms": 29, "contact_atoms_over_3.6_angstrom_from_the_semiconductors": 20, "structure_from_the_learned_potential": {"lattice_angstrom": [[5.11, 0.0, 0.0], [0.0, 5.11, 0.0], [-1.785, 1.977, 36.03]], "species": ["Si", "Si", "Zr", "Zr", "N", "Zr", "Zr", "N", "N", "N", "B", "B", "B", "B", "N", "N", "N", "N", "B", "B", "B", "B", "N", "N", "N", "N", "B", "B", "B", "B", "N", "N", "N", "N", "B", "B", "B", "B", "N", "N", "N", "N", "B", "B", "B", "B", "N", "N", "N", "N", "B", "B", "B", "B", "N", "N", "N", "N", "B", "B", "B", "B", "N", "N", "N", "N", "B", "B", "B", "B", "N", "N", "N", "N", "B", "B", "B", "B", "N", "N", "Si", "Zr", "Zr", "Zr", "Zr", "Si", "Si", "V", "V", "V", "V", "Si", "Si", "Zr", "Zr", "Zr", "Zr", "Si", "Si", "V", "V", "V", "V"], "cartesian_positions_angstrom": [[0.066, 1.197, -12.648], [2.47, 3.904, -12.648], [2.626, 1.356, -11.715], [5.019, 3.747, -11.716], [3.82, 2.552, -10.233], [0.098, 1.122, -9.583], [2.434, 3.985, -9.584], [3.831, 0.002, -8.16], [1.276, 2.559, -8.106], [1.276, 0.003, -8.105], [2.554, 0.059, -7.308], [5.108, 5.054, -7.308], [2.285, 2.555, -7.066], [0.265, 2.558, -7.067], [2.567, 3.831, -6.329], [5.096, 1.28, -6.329], [5.09, 3.818, -6.323], [2.573, 1.294, -6.323], [3.838, 1.291, -5.406], [3.826, 3.822, -5.406], [1.279, 3.844, -5.387], [1.275, 1.269, -5.388], [3.832, 5.111, -4.522], [1.276, 5.111, -4.515], [1.277, 2.555, -4.51], [3.831, 2.556, -4.506], [2.558, 2.555, -3.599], [2.56, 0.001, -3.603], [5.106, 2.556, -3.599], [5.104, -0.0, -3.602], [2.555, 3.832, -2.71], [2.555, 1.278, -2.71], [5.11, 3.832, -2.71], [5.11, 1.278, -2.71], [3.832, 1.278, -1.807], [3.832, 3.832, -1.807], [1.278, 1.278, -1.807], [1.278, 3.832, -1.807], [3.832, 2.555, -0.903], [3.832, 5.11, -0.903], [1.278, 2.555, -0.903], [1.278, 5.11, -0.903], [0.0, 0.0, 0.0], [0.0, 2.555, 0.0], [2.555, 0.0, 0.0], [2.555, 2.555, 0.0], [0.0, 1.278, 0.903], [0.0, 3.832, 0.903], [2.555, 1.278, 0.903], [2.555, 3.832, 0.903], [1.278, 3.832, 1.807], [1.278, 1.278, 1.807], [3.832, 3.832, 1.807], [3.832, 1.278, 1.807], [1.278, 5.11, 2.71], [1.278, 2.555, 2.71], [3.832, 5.11, 2.71], [3.832, 2.555, 2.71], [2.551, 2.559, 3.606], [2.55, -0.003, 3.605], [0.006, 2.561, 3.609], [0.006, -0.006, 3.609], [0.007, 1.276, 4.494], [2.548, 1.277, 4.497], [2.549, 3.836, 4.517], [0.005, 3.831, 4.532], [3.84, 1.277, 5.362], [1.269, 1.278, 5.399], [3.817, 3.838, 5.417], [1.295, 3.832, 5.448], [3.826, 2.525, 6.274], [3.836, 0.034, 6.282], [1.28, 2.534, 6.335], [1.284, 0.015, 6.356], [2.588, 0.323, 7.132], [2.577, 2.213, 7.196], [5.082, 2.536, 7.201], [5.103, 0.06, 7.286], [4.94, 3.852, 8.033], [5.022, 1.344, 8.163], [3.201, 3.618, 8.746], [3.285, 0.976, 9.531], [0.648, 2.908, 9.704], [3.306, 3.296, 11.628], [0.756, 0.641, 11.775], [0.751, 3.211, 12.543], [3.313, 0.722, 12.509], [2.038, 4.528, 14.307], [4.581, 1.963, 14.324], [4.585, 4.527, 14.308], [2.038, 1.968, 14.323], [0.758, 0.687, 16.114], [3.315, 3.252, 16.114], [0.76, 3.246, 16.95], [3.312, 0.696, 16.95], [0.752, 0.701, 19.002], [3.323, 3.242, 19.003], [0.774, 3.262, 19.838], [3.302, 0.681, 19.838], [2.032, 4.525, 21.68], [4.594, 1.973, 21.598], [4.587, 4.528, 21.629], [2.039, 1.971, 21.629]]}, "structure_relaxed_in_r2scan": {"lattice_angstrom": [[5.11, 0.0, 0.0], [0.0, 5.11, 0.0], [-1.885, 2.012, 35.898]], "species": ["Si", "Si", "Zr", "Zr", "N", "Zr", "Zr", "N", "N", "N", "B", "B", "B", "B", "N", "N", "N", "N", "B", "B", "B", "B", "N", "N", "N", "N", "B", "B", "B", "B", "N", "N", "N", "N", "B", "B", "B", "B", "N", "N", "N", "N", "B", "B", "B", "B", "N", "N", "N", "N", "B", "B", "B", "B", "N", "N", "N", "N", "B", "B", "B", "B", "N", "N", "N", "N", "B", "B", "B", "B", "N", "N", "N", "N", "B", "B", "B", "B", "N", "N", "Si", "Zr", "Zr", "Zr", "Zr", "Si", "Si", "V", "V", "V", "V", "Si", "Si", "Zr", "Zr", "Zr", "Zr", "Si", "Si", "V", "V", "V", "V"], "cartesian_positions_angstrom": [[0.071, 1.199, -12.599], [2.478, 3.902, -12.599], [2.64, 1.365, -11.661], [5.019, 3.736, -11.662], [3.83, 2.55, -10.237], [0.094, 1.145, -9.526], [2.459, 3.956, -9.526], [3.832, -0.004, -8.169], [1.276, 2.552, -8.163], [1.277, -0.005, -8.109], [2.553, 0.049, -7.297], [5.111, 5.056, -7.297], [2.312, 2.546, -7.118], [0.241, 2.559, -7.118], [2.558, 3.828, -6.323], [5.106, 1.277, -6.321], [5.1, 3.812, -6.323], [2.562, 1.293, -6.323], [3.836, 1.287, -5.426], [3.826, 3.822, -5.428], [1.281, 3.841, -5.404], [1.273, 1.266, -5.401], [3.831, 5.108, -4.526], [1.278, 5.108, -4.51], [1.277, 2.554, -4.512], [3.832, 2.555, -4.514], [2.555, 2.556, -3.608], [2.562, -0.002, -3.608], [5.109, 2.554, -3.608], [5.102, 0.001, -3.609], [2.555, 3.832, -2.71], [2.555, 1.278, -2.71], [5.11, 3.832, -2.71], [5.11, 1.278, -2.71], [3.832, 1.278, -1.807], [3.832, 3.832, -1.807], [1.278, 1.278, -1.807], [1.278, 3.832, -1.807], [3.832, 2.555, -0.903], [3.832, 5.11, -0.903], [1.278, 2.555, -0.903], [1.278, 5.11, -0.903], [0.0, 0.0, 0.0], [0.0, 2.555, 0.0], [2.555, 0.0, 0.0], [2.555, 2.555, 0.0], [0.0, 1.278, 0.903], [0.0, 3.832, 0.903], [2.555, 1.278, 0.903], [2.555, 3.832, 0.903], [1.278, 3.832, 1.807], [1.278, 1.278, 1.807], [3.832, 3.832, 1.807], [3.832, 1.278, 1.807], [1.278, 5.11, 2.71], [1.278, 2.555, 2.71], [3.832, 5.11, 2.71], [3.832, 2.555, 2.71], [2.552, 2.56, 3.615], [2.555, 0.002, 3.611], [0.009, 2.561, 3.618], [0.005, -0.002, 3.617], [0.012, 1.277, 4.498], [2.551, 1.278, 4.497], [2.554, 3.84, 4.527], [0.01, 3.833, 4.534], [3.846, 1.273, 5.376], [1.274, 1.275, 5.416], [3.832, 3.836, 5.435], [1.295, 3.833, 5.469], [3.831, 2.519, 6.286], [3.842, 0.036, 6.294], [1.287, 2.529, 6.353], [1.295, 0.016, 6.372], [2.598, 0.254, 7.166], [2.584, 2.279, 7.195], [5.092, 2.538, 7.218], [5.1, 0.066, 7.286], [4.932, 3.859, 8.011], [5.048, 1.337, 8.221], [3.15, 3.684, 8.698], [3.15, 1.044, 9.486], [0.546, 3.005, 9.714], [3.176, 3.359, 11.554], [0.625, 0.699, 11.702], [0.628, 3.276, 12.528], [3.182, 0.781, 12.497], [1.927, 4.589, 14.276], [4.462, 2.006, 14.286], [4.468, 4.578, 14.27], [1.914, 2.021, 14.29], [0.643, 0.736, 16.07], [3.203, 3.298, 16.054], [0.65, 3.291, 16.905], [3.202, 0.74, 16.906], [0.656, 0.734, 18.945], [3.219, 3.286, 18.942], [0.672, 3.293, 19.787], [3.208, 0.725, 19.786], [1.937, 4.563, 21.609], [4.504, 2.007, 21.543], [4.492, 4.563, 21.56], [1.949, 2.008, 21.563]]}}], "notes_on_the_results": {"notes": ["in cell 1 one or more of the contact's atoms have at least four N neighbours, as in their nitride, which the mixed layer's thickness can miss; the barrier is that of this reacted interface", "the search could add or remove atoms at the chemical potentials given, as if from a reservoir, and the interface energy includes what that gained; had the two crystals been their only source, with pure elements left over, the same cells would give 5.77 J/m², or less if those elements reacted in turn"]}, "run_times": ["structure search with the learned potential PET-MAD (103 atoms): 837 s on 16 vCPUs (AMD EPYC).", "r²SCAN relaxation in our DFT code (103 atoms): 253 s on 16 vCPUs (Intel Xeon).", "r²SCAN single point in our DFT code (103 atoms): 307 s on 16 vCPUs (AMD EPYC)."]}